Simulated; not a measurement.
{"formula": "Ta3W2Fe", "space_group": "P4/mmm", "property": "electric field gradients and quadrupole couplings", "method": {"name": "r²SCAN", "program": "dft", "known_error": "In our tests on 74 crystals, none a known magnet or with a U, 83 quadrupole couplings lay typically 10% from the measured ones, but small ones can be far off, and in four salts with nearly degenerate d orbitals Fe's Mössbauer splittings were mostly 1.6 to 3 times too large."}, "notes": ["Spin–orbit coupling is left out, which can move the gradients at and beside Ta and W. In our tests it moved some heavy elements' by next to nothing, and Bi's in Bi₂Se₃ by over half.", "The gradients are those of the magnetic state, whose order, uneven filling of the orbitals or slight distortion can give a site a gradient or an asymmetry that the structure's symmetry forbids. An NQR line leaves out the hyperfine field of that order, which would split it.", "The remaining notes are on the crystal's structure and ground state.", "r²SCAN puts the magnetic metals Cr, Fe and Co too low in energy beside many of their compounds, so one that has been made can seem unstable, most of all where that element is among its competing phases.", "r²SCAN can give a metal moments that are too large, or that the real one lacks, and can choose the wrong order."], "caution": "Some of these results are doubtful; see the notes after them.", "structure": {"cell": {"a": 3.191, "c": 9.474}, "sites": [["Ta", "1a", 0, 0, 0], ["Ta", "2g", 0, 0, 0.3417], ["W", "2h", 0.5, 0.5, 0.1722], ["Fe", "1d", 0.5, 0.5, 0.5]], "relaxed_in": "r²SCAN", "starting_structure": "a calculated one from the Alexandria database"}, "values": {"sites": null}, "ground_state": {"method": "r²SCAN", "program": "dft", "energy_above_hull_meV_per_atom": 39, "magnetic_order": "antiferromagnetic"}, "notes_on_the_results": {"notes": ["The gradients are for atoms at rest. Vzz is the tensor's principal value of largest size, in 10²¹ V/m², and η its asymmetry. C_Q is the size of eQVzz/h, for ¹⁸¹Ta, which has spin 7/2 and Q = +3170 mb (Stone, IAEA, INDC(NDS)-0833, 2021). A site's number counts its element's sites in the structure's order. None is given as a value, since a gradient at Ta didn't settle.", "The gradient at Ta1 didn't settle, since its Vzz of about −0.06 changes by 0.06 on a coarser mesh of k-points.", "At Ta2, Vzz = +4.87 along c (towards a neighbouring Ta) and η = 0, so ¹⁸¹Ta has C_Q = 373 MHz and its highest NQR line at 79.9 MHz.", "By Löwdin's projections, Ta2's d orbitals hold 4.08 electrons, and dxy + dx²−y² − (dxz + dyz)/2 − dz² is −0.01, with z along the axis of Vzz. These counts move charge from anions to cations, so they compare only between sites with like neighbours, and to about 0.03 electron. A positive imbalance makes Vzz more positive, but uneven p orbitals, which aren't counted, often outweigh it.", "Vzz at other sites: W +5.35, Fe −2.18.", "At another element's site that isn't called unsure, a coarser mesh of k-points may change the gradient by up to a quarter, or by 0.04 × 10²¹ V/m² where it is small."]}, "run_times": {"this_property": ["r²SCAN single point with electric field gradients, 2 runs (12 atoms, spin-polarised): 29 s (484 k-points) and 79 s (968 k-points) on 16 vCPUs (Intel Xeon).", "r²SCAN single point (12 atoms, 484 k-points, spin-polarised): 30 s on 16 vCPUs (Intel Xeon).", "Together these used 37 vCPU-minutes."]}}